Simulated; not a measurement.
{"formula": "Zn3BeTe4", "space_group": "P-43m", "property": "point defect", "of": {"defect": "Al on Be's site"}, "method": {"name": "HSE06 supercell at one k-point, with the atoms held where r²SCAN+rVV10 left them after a search in PBEsol, and corrected for its size", "program": "VASP 6.6.1, with our DFT code for the band gap and the permittivities, and pydefect 0.10.1 for the correction"}, "notes": ["Charges from +1 to −1 were calculated, in a supercell of 48 atoms whose images lie 10.3 Å apart. There, at one mean-value k-point, away from Γ, VASP relaxed eleven defect structures with PBEsol, and then, with r²SCAN+rVV10, the best at each charge that the defect held. A relaxation stops, often at its first step in the second functional, once it is predicted to gain under 4 meV more in the first or 8 meV in the second, and that gain is counted. One that runs out of steps may have up to 50 meV left. The size correction (after Kumagai and Oba) uses a static permittivity of 9.8.", "Only the nearest neighbours are listed, so longer bonds may be left out.", "The remaining notes are on the crystal's structure and ground state.", "The gap in r²SCAN+rVV10 is typically 20 to 30% too narrow, by our tests.", "With spin–orbit coupling a gap in r²SCAN+rVV10 is usually too narrow, so it needn't be nearer the real one than the gap without."], "caution": "Some of these results are doubtful; see the notes after them.", "values": {"host_band_gap_eV": 2.78, "stable_charges": [1, -1], "transition_levels": [{"charges": "+1/-1", "above_valence_band_eV": 2.31, "below_conduction_band_eV": 0.47}]}, "structure": {"cell": {"a": 5.972}, "sites": [["Zn", "3c", 0, 0.5, 0.5], ["Be", "1a", 0, 0, 0], ["Te", "4e", 0.2393, 0.2393, 0.2393]], "relaxed_in": "r²SCAN+rVV10", "starting_structure": "a calculated one, made by putting other elements into a structure from the Materials Project or the Crystallography Open Database and relaxing it with the learned potential PET-OMat"}, "ground_state": {"method": "r²SCAN+rVV10", "program": "our DFT code", "energy_above_hull_meV_per_atom": 12, "magnetic_order": "none"}, "notes_on_the_results": {"notes": ["VASP then ran HSE06 on four of the defect's structures and on the perfect cell, with the atoms held. Those are the states that were stable in r²SCAN or might become so, and the hybrid hasn't tested any other charge. The valence-band top is the perfect cell's highest level, moved by r²SCAN's step from its k-point to the true top, and the gap of 2.8 eV is HSE06's by our DFT code. These values leave out spin–orbit coupling, which narrows the ground state's gap by 0.28 eV.", "As the Fermi level rises through the gap, the defect's charge goes from +1 to −1. (+1/−1) lies 2.31 eV above the valence-band top and 0.47 eV below the conduction-band bottom. It takes more than one electron at once (negative U), and there the charge 0 lies 0.24 eV higher.", "Counting from the valence-band top, the study from r²SCAN+rVV10's energies, in the same gap, has (+1/−1) at 2.28 eV.", "At a charge of +1, it has 4 Te at 2.62 Å, where Be had 4 Te at 2.48 Å. At a charge of −1, it has 3 Te at 2.78 to 2.80 Å and 3 Zn at 2.87 to 2.92 Å, where Be had 4 Te at 2.48 Å (of which 1 Te is now 4.33 Å away), and lies 1.9 Å off the site.", "HSE06 often makes so wide a gap too narrow, by a few tenths of an eV or, in the widest, by over 2 eV, so levels may lie further from one edge or both than is given, and one just inside the true gap may be missed."], "on_the_method": {"known_error": "Twenty donors' levels were 0.13 eV from measured ones on average, but the eight deeper than 0.1 eV were 0.3 off and the worst 1.2."}}, "run_times": {"this_property": ["Our DFT code, r²SCAN single point, 2 runs (8 atoms): 6 s (54 k-points) and 8 s (256 k-points) on 4 vCPUs (AMD EPYC).", "Our DFT code, r²SCAN single point with band energies, 2 runs (8 atoms, 54 k-points): 5 s (bands at 4 k-points) and 8 s (bands at 19 k-points) on 4 vCPUs (AMD EPYC).", "Our DFT code, HSE06 single point (8 atoms, 54 k-points): 18 s on 16 vCPUs (AMD EPYC).", "Our DFT code, r²SCAN single point with band energies (8 atoms, 5×5×5 k-mesh, bands at 4 k-points): 9 s on 4 vCPUs (AMD EPYC).", "Our DFT code, r²SCAN DFPT Γ-point phonons, permittivity and Born charges with their ground state (8 atoms, 5×5×5 k-mesh, further k-points of its own for the field's response): 93 s on 4 vCPUs (Intel Xeon Platinum 8124M).", "pydefect, finite-size charge corrections, 15 runs: 2 to 3 s each on 4 vCPUs (Intel Xeon), summing to 33 s.", "Its runs, timed or not, include those on the perfect crystal, and the semilocal search for the defect's structures."]}}